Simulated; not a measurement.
{"series": "Guests put into the same voids of amorphous TiN, in which only the guest changes", "guest": "Y", "host": "amorphous TiN", "what": "One extra Y atom, put in turn into each cell's roomiest void and the roomiest that lies 4.5 Å or more from that, and the lowest way that was found out of the place in which it comes to rest. That can be the site of a host atom, which it has pushed away. These are single hops, often uphill or with neighbours moving too, and not a path across the film.", "method": "Plane-wave PAW DFT in our DFT code, in neutral cells at the host's own lattice, with a Gaussian smearing of 0.1 eV and no vibrational terms. r²SCAN relaxed the atoms to about 0.025 eV/Å, and ran climbing-image elastic bands to 0.06, at the one k-point (¼, ¼, ¼) and without the program's default test that a top has only one unstable direction. Its energies are single points with a search for lower electronic states, on a shifted 2×2×2 mesh, with a smooth cutoff centred on 510 eV, and are extrapolated to no smearing. PBEsol and RPBE have the same structures, scaled to the host's volume in that functional, with no relaxation or search of their own, so a very low barrier can come out negative. They start from r²SCAN's state, or for a foreign guest from V to Ni afresh, with a moment on it.", "search": "The learned potential PET-MAD-S 1.6 let the guest fall, up to six times, to any lower state that it found within 2 Å or behind a barrier under 0.3 eV. It then pulled it in up to 16 directions until it rested in a well 2 Å or more away, and relaxed up to six of those paths. r²SCAN ran up to four of the lowest. From r²SCAN's start, another learned potential then made bands to up to 32 points around the guest, and r²SCAN ran up to three of the lowest. Where r²SCAN met a lower start, both searches proposed again from there, for up to six rounds in all. r²SCAN's lowest band from the last start that moves the guest 1.8 Å or more is given, with any that ends in a well preferred.", "definitions": "The solution energy is the cell's with the guest, less the host's and that of an atom of the guest's element. Where the host relaxed to a lower state once the guest was taken out, that state is the reference (host_settled_by_eV). The barrier is the path's top over its start, and the top over the element is the sum of those two. Any settling of the glass along the path counts in its top and end. Where the guest's resting place includes the chief moves of a still lower state, which the same cell reached once a guest was taken out in another run, that one is the reference (host_settled_in_another_run_by_eV). An element's reference is its crystal, relaxed in each functional: hexagonal close-packed Y (μB an atom: 0.7 in r²SCAN, though the real metal is no magnet). A rate is (kT/h) exp(−barrier/kT), with that prefactor assumed, for a guest that is already at the start. It ignores the hop back, and so is no rate of diffusion. Neighbours lie within 0.45 Å of the sum of the two covalent radii. Charges and volumes are Bader's, and are null where the program warned of unstable basins at or beside the guest, and for Be, whose charges proved erratic. Moments are Hirshfeld's, and in a host that is otherwise no magnet a small one on the cell alone may be an artefact. atoms_near lists those within 3.6 Å of the guest, by their x, y and z from it in Å. band is at the one k-point, and gives each image's distance of the guest from its start in Å, and its energy in eV. Of the other bands, an unfinished one was usually stopped as too high, so its top is no saddle, and one to no well ends under 0.05 eV below its top. band's_warnings are the program's own codes. estimated_change_at_a_relaxed_volume_eV comes from the pressures and the bulk modulus, and isn't included in any value.", "lab_check": "This missed its check. It rests on three loose measurements of Cu's activation energy, with a mark of 25% on average. The last probably includes the energy of solution, and our mean top over the element is 58% under it. We found no value that we could use for amorphous Ta–N, Ta–Si–N, Ti–Si–N, W–N or a carbide. In 32 scored cases in metallic glasses the same barrier was on average 53% off, and too low in all. So these single hops' barriers and rates shouldn't be taken for those of long-range diffusion. No solution energy was checked.", "known_errors": "Sites differ, so in nitrides and carbides a case's mean solution energy has a standard error of about 0.24 eV (34% of its typical size), and its mean barrier one of 0.23 eV (18%). In other hosts those are 0.16 eV (26%) and 0.18 eV (16%). A missed path leaves a barrier too high, and a missed site leaves a solution energy too high and usually its barrier too low. A settling of the glass that no run exposed counts as binding, and leaves a solution energy too low. The later rounds of the search lowered the first round's top by over 0.1 eV in 161 of 791 voids. In 5% of hops the motion across the top is chiefly the host's, so the barrier of the guest's own step may differ. In 15 cases, a search twice as hard from another seed moved 90 solution energies by a mean of 0.24 eV (31% of their mean size): 22 down and 14 up by over 0.1 eV, and at worst by 2.0. It moved 88 barriers by a mean of 0.29 eV (22% of their mean size): 22 down and 24 up by over 0.1 eV, and at worst by 2.5. It moved those 15 cases' mean barriers by a mean of 0.16 eV (12% of their mean size). Going from the one k-point to the mesh moved 1309 barriers of voids and vacancies by a mean of 0.05 eV (5% of their mean size), and a 3×3×3 mesh then moved 16 voids' barriers by a mean of 0.02 eV (1% of their mean size). VASP's r²SCAN, on the same structures, differed from 23 barriers by a mean of 0.005 eV (0.5% of their mean size). The test of a top's order left 13 voids' barriers unchanged, 12 of them in metallic glasses. Three more, in trial cells of nitrides, gave no comparison, as the repeat found a lower start. No larger cell was tried.", "the_host": {"cells": "2 periodic cells with no surface, chosen from four or five for a low energy and no strong Bragg peak, though so small a cell can be partly ordered or demixed. Learned potentials quenched them from the melt (PET-MAD-S 1.6 at about 700 and 2000 K/ps), with springs to keep hot anions from pairing. The learned PET-MAD-S 1.6 annealed each briefly and kept whichever of 340 or more local disturbances, swaps of unlike atoms among them, lowered it, and r²SCAN relaxed it to about zero stress. Such a glass can still settle further, and a deposited film can be more porous, less pure or crystalline.", "atoms_in_a_cell": {"N": 60, "Ti": 60}, "in_r²SCAN_without_spin": {"density_g_cm3": 4.77, "one_cell's_rough_bulk_modulus_GPa": 200, "states_at_the_Fermi_level_per_eV_and_atom": 0.4, "mean_Bader_charges_e": {"N": -1.73, "Ti": 1.73}}}, "over_the_voids": {"solution_energy_eV": {"count": 3, "mean": {"r²SCAN": -0.29, "PBEsol": -0.8, "RPBE": -0.13}, "r²SCAN's_range": [-1.41, 1.12], "r²SCAN's_standard_error": 0.75, "methods'_agreement_beyond_0.05_eV": {"on_each_member's_sign": {"agree": 3, "disagree": 0}, "on_each_pair's_order": {"agree": 3, "disagree": 0}}}, "barrier_eV": {"count": 3, "mean": {"r²SCAN": 2.15, "PBEsol": 2.2, "RPBE": 1.95}, "r²SCAN's_range": [1.92, 2.38], "r²SCAN's_standard_error": 0.13, "methods'_agreement_beyond_0.05_eV": {"on_each_member's_sign": {"agree": 3, "disagree": 0}, "on_each_pair's_order": {"agree": 1, "disagree": 1, "too_close_to_tell": 1}}}, "top_over_the_element_eV": {"count": 3, "mean": {"r²SCAN": 1.86, "PBEsol": 1.41, "RPBE": 1.81}, "r²SCAN's_range": [0.74, 3.04], "r²SCAN's_standard_error": 0.67, "methods'_agreement_beyond_0.05_eV": {"on_each_member's_sign": {"agree": 3, "disagree": 0}, "on_each_pair's_order": {"agree": 3, "disagree": 0}}}}, "voids": [{"cell": 1, "solution_energy_eV": {"r²SCAN": 1.12, "PBEsol": 0.81, "RPBE": 1.12}, "barrier_eV": {"r²SCAN": 1.92, "PBEsol": 1.95, "RPBE": 1.86}, "top_over_the_element_eV": {"r²SCAN": 3.04, "PBEsol": 2.76, "RPBE": 2.98}, "end_over_start_eV": {"r²SCAN": 1.79, "PBEsol": 1.75, "RPBE": 1.68}, "log10_of_the_hop's_rate_per_s": {"100 °C": {"r²SCAN": -13.0, "PBEsol": -13.4, "RPBE": -12.2, "spread": 1.2}, "400 °C": {"r²SCAN": -1.2, "PBEsol": -1.4, "RPBE": -0.8, "spread": 0.6}}, "in_r²SCAN": {"start's_distance_from_the_void_Å": 0.7, "at_the_start": {"neighbours": {"N": {"count": 5, "shortest_Å": 2.15, "mean_Å": 2.3}, "Ti": {"count": 13, "shortest_Å": 2.6, "mean_Å": 3.19}}, "charge_e": 1.59, "volume_Å³": 12.6, "moment_μB": 0.0, "atoms_near": "N -0.25 -2.12 0.25; N 1.70 -0.10 -1.48; N -1.86 0.33 1.29; N -1.62 0.83 -1.55; N 1.70 -0.48 1.66; Ti -1.44 2.14 0.25; Ti -1.78 -1.93 -1.12; Ti 1.26 -2.22 -1.37; Ti 1.60 1.46 1.97; Ti 2.93 -0.45 0.14; Ti -1.44 -1.68 2.06; Ti 1.76 2.06 -1.33; Ti 1.36 -2.42 1.54; N -0.54 -1.80 -2.73; Ti -3.30 0.30 -0.33; Ti -1.27 1.17 2.95; N -0.27 3.29 -0.90; N -0.46 2.77 1.99; N 3.15 1.46 0.52"}, "host_atoms_displaced_over_1_Å_at_the_start": {}, "rise_in_the_cell's_pressure_on_insertion_GPa": 3.08, "estimated_change_at_a_relaxed_volume_eV": {"solution_energy": -0.19, "barrier": -0.02}, "at_the_top": {"neighbours": {"N": {"count": 6, "shortest_Å": 2.18, "mean_Å": 2.39}, "Ti": {"count": 11, "shortest_Å": 2.83, "mean_Å": 3.24}}, "charge_e": 1.85, "volume_Å³": 12.4, "moment_μB": 0.0, "cell's_moment_μB": 0.3, "atoms_near": "N 1.03 -1.34 1.38; N -0.88 1.82 -0.97; N 0.51 -0.96 -1.99; N -0.53 0.99 2.02; N 2.47 0.63 -0.44; N -2.67 -0.66 -0.16; Ti 2.40 -1.45 -0.31; Ti -0.74 0.69 -2.72; Ti -2.53 1.18 0.88; Ti -0.32 2.75 1.10; Ti -2.07 -1.72 1.38; Ti -0.24 -0.79 2.99; N -1.16 -2.90 0.00; Ti 1.94 0.55 -2.56; Ti 0.55 -3.22 1.01; Ti -0.47 -2.93 -1.88"}, "moving_most_across_the_top": "the guest", "at_the_end": {"neighbours": {"N": {"count": 6, "shortest_Å": 2.2, "mean_Å": 2.32}, "Ti": {"count": 11, "shortest_Å": 2.79, "mean_Å": 3.19}}, "charge_e": 1.84, "volume_Å³": 12.0, "moment_μB": 0.0}, "jump_Å": 2.15, "neighbours_left_behind": 8, "other_atoms_that_moved_over_1_Å": ["Ti 2.7"], "band": [[0.0, 0.0], [0.4, 0.26], [0.6, 0.2], [0.8, 0.42], [0.9, 0.66], [0.9, 0.55], [1.2, 1.52], [1.6, 2.01], [2.1, 1.85], [2.1, 1.89], [2.1, 1.84]], "other_bands'_tops_eV": ["2.04", "2.54", "6.29 (unfinished)"], "moved_with_spin": false, "rise_in_the_cell's_pressure_from_start_to_top_GPa": 0.14}}, {"cell": 1, "no_barrier": "The cell has largely crystallised around this guest, so this place gives no value."}, {"cell": 2, "solution_energy_eV": {"r²SCAN": -1.41, "PBEsol": -1.91, "RPBE": -1.03}, "barrier_eV": {"r²SCAN": 2.15, "PBEsol": 2.34, "RPBE": 1.8}, "top_over_the_element_eV": {"r²SCAN": 0.74, "PBEsol": 0.44, "RPBE": 0.78}, "end_over_start_eV": {"r²SCAN": 2.04, "PBEsol": 2.36, "RPBE": 1.71}, "log10_of_the_hop's_rate_per_s": {"100 °C": {"r²SCAN": -16.1, "PBEsol": -18.8, "RPBE": -11.5, "spread": 7.3}, "400 °C": {"r²SCAN": -2.9, "PBEsol": -4.4, "RPBE": -0.4, "spread": 4.0}}, "in_r²SCAN": {"start's_distance_from_the_void_Å": 0.3, "at_the_start": {"neighbours": {"N": {"count": 6, "shortest_Å": 2.2, "mean_Å": 2.47}, "Ti": {"count": 12, "shortest_Å": 2.81, "mean_Å": 3.23}}, "charge_e": 1.79, "volume_Å³": 13.2, "moment_μB": 0.0, "atoms_near": "N 2.02 -0.49 -0.71; N 0.80 1.82 1.27; N -1.70 -1.68 0.09; N 0.00 1.75 -1.73; N -1.92 1.46 0.94; N -0.59 -1.41 -2.36; Ti -1.83 1.90 -0.96; Ti -0.94 -2.21 1.78; Ti 1.39 2.67 -0.55; Ti -2.85 -0.24 1.15; Ti 2.95 0.65 0.78; Ti -2.48 -0.89 -1.67; Ti -0.82 1.35 2.73; N -1.57 -0.63 2.71; Ti 1.35 -2.02 -2.15; Ti 0.05 0.36 -3.25; Ti 2.44 -2.16 0.37; N 1.01 -2.45 1.96; N 0.84 -3.40 -0.70"}, "host_atoms_displaced_over_1_Å_at_the_start": {}, "rise_in_the_cell's_pressure_on_insertion_GPa": 0.83, "estimated_change_at_a_relaxed_volume_eV": {"solution_energy": -0.01, "barrier": -0.25}, "at_the_top": {"neighbours": {"N": {"count": 6, "shortest_Å": 2.31, "mean_Å": 2.46}, "Ti": {"count": 11, "shortest_Å": 2.83, "mean_Å": 3.28}}, "charge_e": 1.86, "volume_Å³": 13.3, "moment_μB": 0.0, "atoms_near": "N -0.70 0.87 2.02; N -0.14 -2.27 -0.48; N 1.93 1.27 0.34; N -0.64 2.19 -0.81; N -2.44 -0.39 0.27; Ti 2.12 0.83 -1.67; Ti 0.72 2.33 1.53; N 2.55 -1.18 -0.68; Ti -2.15 1.92 0.54; Ti 1.37 -2.50 0.76; Ti -2.06 -2.06 -0.69; N 0.94 -0.01 -2.98; Ti -2.09 -0.60 2.25; N 1.92 -1.29 2.17; Ti 1.46 -1.93 -2.20"}, "moving_most_across_the_top": "the guest", "at_the_end": {"neighbours": {"N": {"count": 7, "shortest_Å": 2.26, "mean_Å": 2.49}, "Ti": {"count": 11, "shortest_Å": 2.83, "mean_Å": 3.23}}, "charge_e": 1.85, "volume_Å³": 12.9, "moment_μB": 0.0}, "jump_Å": 3.0, "neighbours_left_behind": 12, "other_atoms_that_moved_over_1_Å": ["Ti 2.1"], "band": [[0.0, 0.0], [0.2, 0.18], [0.3, 0.28], [0.4, 0.35], [0.5, 0.33], [1.0, 1.14], [1.7, 1.97], [2.0, 2.06], [2.1, 2.06], [2.6, 2.26], [3.0, 2.11]], "other_bands'_tops_eV": ["2.54 (unfinished)", "3.19 (unfinished)", "3.26 (unfinished)", "3.42 (unfinished)"], "moved_with_spin": false, "rise_in_the_cell's_pressure_from_start_to_top_GPa": 2.86}}, {"cell": 2, "solution_energy_eV": {"r²SCAN": -0.6, "PBEsol": -1.29, "RPBE": -0.5}, "barrier_eV": {"r²SCAN": 2.38, "PBEsol": 2.32, "RPBE": 2.17}, "top_over_the_element_eV": {"r²SCAN": 1.78, "PBEsol": 1.03, "RPBE": 1.67}, "end_over_start_eV": {"r²SCAN": 2.15, "PBEsol": 2.06, "RPBE": 2.08}, "log10_of_the_hop's_rate_per_s": {"100 °C": {"r²SCAN": -19.3, "PBEsol": -18.5, "RPBE": -16.5, "spread": 2.8}, "400 °C": {"r²SCAN": -4.7, "PBEsol": -4.2, "RPBE": -3.1, "spread": 1.6}}, "host_settled_in_another_run_by_eV": {"r²SCAN": 0.33}, "in_r²SCAN": {"start's_distance_from_the_void_Å": 0.6, "at_the_start": {"neighbours": {"N": {"count": 6, "shortest_Å": 2.17, "mean_Å": 2.35}, "Ti": {"count": 11, "shortest_Å": 2.74, "mean_Å": 3.19}}, "charge_e": 1.83, "volume_Å³": 12.8, "moment_μB": 0.0, "atoms_near": "N 0.80 -1.89 0.71; N -0.41 2.11 -0.82; N -0.99 -0.37 2.11; N 1.32 1.12 1.64; N 2.09 0.26 -1.17; N -0.62 -1.13 -2.14; Ti -1.27 0.87 -2.27; Ti -0.94 -2.27 1.50; Ti 0.77 2.74 0.59; Ti 2.46 -1.60 -0.39; Ti 1.72 -0.87 2.27; Ti 3.02 1.03 0.57; Ti -0.18 1.30 2.98; Ti 1.16 -0.21 -3.10; Ti -2.10 2.62 0.12; N -0.83 2.73 1.82; N -3.00 1.24 -1.28; Ti 2.13 2.21 -1.87"}, "host_atoms_displaced_over_1_Å_at_the_start": {"N": 1, "Ti": 2}, "rise_in_the_cell's_pressure_on_insertion_GPa": 3.21, "estimated_change_at_a_relaxed_volume_eV": {"solution_energy": -0.33, "barrier": -0.04}, "at_the_top": {"neighbours": {"N": {"count": 6, "shortest_Å": 2.15, "mean_Å": 2.46}, "Ti": {"count": 11, "shortest_Å": 2.79, "mean_Å": 3.28}}, "charge_e": 1.8, "volume_Å³": 13.9, "moment_μB": 0.0, "atoms_near": "N 1.29 -0.47 1.66; N -1.27 1.08 1.54; N -1.66 0.65 -1.41; N 1.72 -0.98 -1.53; N -1.14 -1.74 1.83; Ti -0.36 -0.17 2.76; N 2.39 1.39 -0.42; Ti 2.83 -0.47 0.28; Ti -1.15 -0.80 -2.56; Ti -2.85 1.14 0.11; Ti -1.02 2.52 -1.63; Ti 1.98 0.83 -2.34; N 0.58 -3.29 0.47; Ti 1.35 -2.91 -1.20; Ti 1.54 -2.47 1.93; Ti -0.83 3.02 1.56; N 0.76 2.42 -2.51"}, "moving_most_across_the_top": "the guest", "at_the_end": {"neighbours": {"N": {"count": 6, "shortest_Å": 2.27, "mean_Å": 2.39}, "Ti": {"count": 12, "shortest_Å": 2.78, "mean_Å": 3.32}}, "charge_e": 1.81, "volume_Å³": 13.7, "moment_μB": 0.0}, "jump_Å": 2.39, "neighbours_left_behind": 6, "other_atoms_that_moved_over_1_Å": ["Ti 2.9", "Ti 1.1", "Ti 1.1", "N 1.1"], "band": [[0.0, 0.0], [0.3, 0.41], [0.5, 0.84], [0.4, 1.49], [0.4, 1.25], [0.5, 1.35], [0.8, 1.33], [1.6, 2.3], [2.3, 1.98], [2.3, 1.94], [2.4, 2.09]], "band's_warnings": ["neb_end_point"], "other_bands'_tops_eV": ["2.74"], "moved_with_spin": false, "rise_in_the_cell's_pressure_from_start_to_top_GPa": 0.24}}], "run_times": ["a search for paths on the learned potential PET-MAD-S 1.6 (121 atoms): 3,143 s on 16 vCPUs (AMD EPYC).", "r²SCAN relaxations and elastic bands in our DFT code, for a guest in a void, 8 runs (121 atoms): 27 to 183 s each on one H100.", "searches for saddles and their ends with a learned potential, and not DFT, 4 runs (121 atoms): 34 to 91 s each on one shared H100.", "searches for lower electronic states, and single points in r²SCAN, PBEsol and RPBE, in our DFT code, 5 runs (120 to 121 atoms): 34 to 130 s each on one H100.", "a search for paths on the learned potential PET-MAD-S 1.6 (121 atoms): 498 s on 4 vCPUs (AMD EPYC).", "r²SCAN relaxation of an element's crystal in our DFT code (2 atoms): 22 s on 8 vCPUs (AMD EPYC).", "PBEsol relaxation of an element's crystal in our DFT code (2 atoms): 14 s on 8 vCPUs (AMD EPYC).", "RPBE relaxation of an element's crystal in our DFT code (2 atoms): 13 s on 8 vCPUs (AMD EPYC).", "searches for lower electronic states, and single points in r²SCAN, PBEsol and RPBE, in our DFT code, 2 runs (120 atoms): 33 to 42 s each on one H200."]}